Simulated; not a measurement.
{"material": "amorphous Si₀.₆Zn₀.₄O₁.₆ on 4H-SiC", "family": "amorphous insulators on GaN and silicon carbide", "design": {"channel": "4H-SiC", "host": "Si", "guest": "Zn", "share": 0.4, "nitrogen": 0}, "what": "one periodic stack of amorphous Si₀.₆Zn₀.₄O₁.₆ and 4H-SiC(0001), with two interfaces", "formula": "Zn18C120H24O84Si147", "method": "Quenched from the melt with the learned potential PET-MAD, and partly relaxed in r²SCAN with the channel's inner planes held. The barriers use this stack's line-up, HSE06 edges for the channel, and dielectric-dependent PBE0 edges for the vibrating glass. The channel is two mirrored halves, whose backs are capped with hydrogen and face each other across a gap.", "check_against_measurements": {"summary": "Barriers for holes were compared with 18 photoemission values from three groups, mostly of simple oxides on GaN. A change of insulator within one group's values was 0.63 eV off, against 1.03 eV for predicting no change, but among the metal oxides alone it was hardly better than predicting no change. Barriers for electrons failed the same check (1.6 eV off, no better than no change), and oxynitrides, the interface's own dipole and the other properties are unchecked.", "properties": {"barrier for holes": {"bar": "missed, with an error in a change of 0.63 eV, where 0.5 was allowed and predicting no change gives 1.03", "least_change_taken_as_resolved": "0.65 eV"}}, "failed": {"barrier for electrons": "an error in a change of 1.63 eV, against a bar of 0.50 and 1.60 for predicting no change"}}, "known_limit": "Against 12 measured cases on GaN and SiC, ten of this method's conduction edges were within about 0.8 eV, as often high as low. MgO's was about 3 eV too low, and that of an oxide of Al and Ti 1.5 eV too high. So a change in the barrier for electrons between insulators was no better than predicting none.", "caveats": ["By our own rule, a cell is partly crystallised if its cations' strongest Bragg peak is over half a perfect crystal's. Glassy ones have 0.15 to 0.4 of it, and some lie between.", "The hybrid's gaps of these glasses can miss those of real films by about 2 eV either way. Silica's is 9.9 eV against a measured 8.9 (Afanas'ev and Stesmans, 2000), and MgO's barriers on GaN are 2.3 eV for holes and 0.1 for electrons, against a measured 1.2 and 2.8 (Supardan and colleagues, 2019)."], "against_photoemission": "This very pair wasn't compared. In the check's SiO₂ on 4H-SiC, the insulator's conduction edge over the channel's valence edge is 0.13 eV above one group's measured value, and the barrier for holes is 0.88 eV above one group's measured value. This design may miss by another amount.", "quench_ps": 14.4, "partly_crystallised": false, "strongest_bragg_peak_of_the_cations": 0.221, "barriers_ev": {"electrons": 0.791, "holes": 3.09}, "r2scan_gap_at_one_k_point_ev": 2.579, "largest_force_left_ev_angstrom": 0.122, "structure_from_learned_potential": {"lattice_angstrom": [[9.228, 5.328, 0.0], [-9.228, 5.328, 0.0], [0.0, 0.0, 47.231]], "sites_fractional": [["Si", 0.0039, 0.505, 0.5816], ["Si", 0.1676, 0.8418, 0.5792], ["Si", 0.0013, 0.0085, 0.5803], ["Si", 0.1712, 0.3382, 0.5794], ["Si", 0.3357, 0.6675, 0.5806], ["Si", 0.3381, 0.1705, 0.5801], ["Si", 0.501, 0.5027, 0.5779], ["Si", 0.6717, 0.838, 0.581], ["Si", 0.4984, 0.0069, 0.5805], ["Si", 0.662, 0.3329, 0.5812], ["Si", 0.8337, 0.6693, 0.5799], ["Si", 0.8372, 0.172, 0.58], ["C", 0.1692, 0.6717, 0.568], ["C", 0.3348, 0.0042, 0.5659], ["C", 0.1706, 0.1711, 0.5673], ["C", 0.3345, 0.5037, 0.5654], ["C", 0.5017, 0.8379, 0.5688], ["C", 0.5015, 0.3364, 0.566], ["C", 0.6681, 0.6705, 0.5666], ["C", 0.8344, 0.0043, 0.5663], ["C", 0.6677, 0.1702, 0.5673], ["C", 0.8337, 0.5001, 0.5684], ["C", 0.9991, 0.8379, 0.5668], ["C", 0.004, 0.339, 0.5674], ["Si", 0.1671, 0.6672, 0.5273], ["Si", 0.3337, 0.0008, 0.5265], ["Si", 0.1674, 0.1673, 0.5271], ["Si", 0.3332, 0.5005, 0.5262], ["Si", 0.5004, 0.8343, 0.5276], ["Si", 0.5002, 0.3335, 0.5265], ["Si", 0.6671, 0.6678, 0.5268], ["Si", 0.8332, 0.0004, 0.5269], ["Si", 0.6667, 0.1672, 0.5272], ["Si", 0.8331, 0.4994, 0.5275], ["Si", 0.9995, 0.8343, 0.5269], ["Si", 0.0006, 0.3344, 0.5271], ["C", 0.1667, 0.5, 0.5137], ["C", 0.3333, 0.8333, 0.5137], ["C", 0.1667, 1.0, 0.5137], ["C", 0.3333, 0.3333, 0.5137], ["C", 0.5, 0.6667, 0.5137], ["C", 0.5, 0.1667, 0.5137], ["C", 0.6667, 0.5, 0.5137], ["C", 0.8333, 0.8333, 0.5137], ["C", 0.6667, 1.0, 0.5137], ["C", 0.8333, 0.3333, 0.5137], ["C", 0.0, 0.6667, 0.5137], ["C", 0.0, 0.1667, 0.5137], ["Si", 0.1667, 0.5, 0.4736], ["Si", 0.3333, 0.8333, 0.4736], ["Si", 0.1667, 1.0, 0.4736], ["Si", 0.3333, 0.3333, 0.4736], ["Si", 0.5, 0.6667, 0.4736], ["Si", 0.5, 0.1667, 0.4736], ["Si", 0.6667, 0.5, 0.4736], ["Si", 0.8333, 0.8333, 0.4736], ["Si", 0.6667, 1.0, 0.4736], ["Si", 0.8333, 0.3333, 0.4736], ["Si", 0.0, 0.6667, 0.4736], ["Si", 0.0, 0.1667, 0.4736], ["C", 0.1667, 0.6667, 0.4602], ["C", 0.3333, 0.0, 0.4602], ["C", 0.1667, 0.1667, 0.4602], ["C", 0.3333, 0.5, 0.4602], ["C", 0.5, 0.8333, 0.4602], ["C", 0.5, 0.3333, 0.4602], ["C", 0.6667, 0.6667, 0.4602], ["C", 0.8333, 0.0, 0.4602], ["C", 0.6667, 0.1667, 0.4602], ["C", 0.8333, 0.5, 0.4602], ["C", 0.0, 0.8333, 0.4602], ["C", 0.0, 0.3333, 0.4602], ["Si", 0.1667, 0.6667, 0.4203], ["Si", 0.3333, 0.0, 0.4203], ["Si", 0.1667, 0.1667, 0.4203], ["Si", 0.3333, 0.5, 0.4203], ["Si", 0.5, 0.8333, 0.4203], ["Si", 0.5, 0.3333, 0.4203], ["Si", 0.6667, 0.6667, 0.4203], ["Si", 0.8333, 0.0, 0.4203], ["Si", 0.6667, 0.1667, 0.4203], ["Si", 0.8333, 0.5, 0.4203], ["Si", 0.0, 0.8333, 0.4203], ["Si", 0.0, 0.3333, 0.4203], ["C", 1.0, 0.5, 0.4071], ["C", 0.1667, 0.8333, 0.4071], ["C", 0.0, 0.0, 0.4071], ["C", 0.1667, 0.3333, 0.4071], ["C", 0.3333, 0.6667, 0.4071], ["C", 0.3333, 0.1667, 0.4071], ["C", 0.5, 0.5, 0.4071], ["C", 0.6667, 0.8333, 0.4071], ["C", 0.5, 1.0, 0.4071], ["C", 0.6667, 0.3333, 0.4071], ["C", 0.8333, 0.6667, 0.4071], ["C", 0.8333, 0.1667, 0.4071], ["Si", 1.0, 0.5, 0.367], ["Si", 0.1667, 0.8333, 0.367], ["Si", 0.0, 0.0, 0.367], ["Si", 0.1667, 0.3333, 0.367], ["Si", 0.3333, 0.6667, 0.367], ["Si", 0.3333, 0.1667, 0.367], ["Si", 0.5, 0.5, 0.367], ["Si", 0.6667, 0.8333, 0.367], ["Si", 0.5, 1.0, 0.367], ["Si", 0.6667, 0.3333, 0.367], ["Si", 0.8333, 0.6667, 0.367], ["Si", 0.8333, 0.1667, 0.367], ["C", 0.1667, 0.6667, 0.3536], ["C", 0.3333, 0.0, 0.3536], ["C", 0.1667, 0.1667, 0.3536], ["C", 0.3333, 0.5, 0.3536], ["C", 0.5, 0.8333, 0.3536], ["C", 0.5, 0.3333, 0.3536], ["C", 0.6667, 0.6667, 0.3536], ["C", 0.8333, 0.0, 0.3536], ["C", 0.6667, 0.1667, 0.3536], ["C", 0.8333, 0.5, 0.3536], ["C", 0.0, 0.8333, 0.3536], ["C", 0.0, 0.3333, 0.3536], ["H", 0.1667, 0.6667, 0.331], ["H", 0.3333, 0.0, 0.331], ["H", 0.1667, 0.1667, 0.331], ["H", 0.3333, 0.5, 0.331], ["H", 0.5, 0.8333, 0.331], ["H", 0.5, 0.3333, 0.331], ["H", 0.6667, 0.6667, 0.331], ["H", 0.8333, 0.0, 0.331], ["H", 0.6667, 0.1667, 0.331], ["H", 0.8333, 0.5, 0.331], ["H", 0.0, 0.8333, 0.331], ["H", 0.0, 0.3333, 0.331], ["Si", 0.004, 0.5048, 0.9999], ["Si", 0.1664, 0.8365, 0.0004], ["Si", 0.9991, 0.0029, 0.9996], ["Si", 0.1704, 0.336, 0.0003], ["Si", 0.3326, 0.6682, 0.9992], ["Si", 0.3345, 0.1709, 0.9999], ["Si", 0.5002, 0.5017, 0.0014], ["Si", 0.6647, 0.8303, 0.9989], ["Si", 0.4996, 0.9988, 0.0002], ["Si", 0.668, 0.3353, 0.0009], ["Si", 0.8337, 0.6661, 0.999], ["Si", 0.831, 0.1703, 0.9988], ["C", 0.1676, 0.6701, 0.0133], ["C", 0.3346, 0.0036, 0.0127], ["C", 0.167, 0.1675, 0.0134], ["C", 0.3337, 0.5024, 0.014], ["C", 0.5002, 0.8336, 0.0131], ["C", 0.5014, 0.3348, 0.0137], ["C", 0.6678, 0.6667, 0.0133], ["C", 0.8313, 0.0024, 0.0118], ["C", 0.6659, 0.1671, 0.0134], ["C", 0.8356, 0.501, 0.0133], ["C", 0.9989, 0.8356, 0.0129], ["C", 0.0012, 0.3346, 0.012], ["Si", 0.1668, 0.6672, 0.0532], ["Si", 0.3336, 0.0008, 0.0531], ["Si", 0.1667, 0.1666, 0.0533], ["Si", 0.3334, 0.5007, 0.0535], ["Si", 0.5001, 0.8331, 0.053], ["Si", 0.5002, 0.3335, 0.0536], ["Si", 0.6669, 0.6668, 0.0532], ["Si", 0.8327, 0.0005, 0.0526], ["Si", 0.6666, 0.1664, 0.0534], ["Si", 0.8339, 0.5005, 0.0532], ["Si", 0.9996, 0.8337, 0.053], ["Si", 0.0001, 0.3333, 0.0529], ["C", 0.1667, 0.5, 0.0665], ["C", 0.3333, 0.8333, 0.0665], ["C", 0.1667, 1.0, 0.0665], ["C", 0.3333, 0.3333, 0.0665], ["C", 0.5, 0.6667, 0.0665], ["C", 0.5, 0.1667, 0.0665], ["C", 0.6667, 0.5, 0.0665], ["C", 0.8333, 0.8333, 0.0665], ["C", 0.6667, 1.0, 0.0665], ["C", 0.8333, 0.3333, 0.0665], ["C", 0.0, 0.6667, 0.0665], ["C", 0.0, 0.1667, 0.0665], ["Si", 0.1667, 0.5, 0.1066], ["Si", 0.3333, 0.8333, 0.1066], ["Si", 0.1667, 1.0, 0.1066], ["Si", 0.3333, 0.3333, 0.1066], ["Si", 0.5, 0.6667, 0.1066], ["Si", 0.5, 0.1667, 0.1066], ["Si", 0.6667, 0.5, 0.1066], ["Si", 0.8333, 0.8333, 0.1066], ["Si", 0.6667, 1.0, 0.1066], ["Si", 0.8333, 0.3333, 0.1066], ["Si", 0.0, 0.6667, 0.1066], ["Si", 0.0, 0.1667, 0.1066], ["C", 0.1667, 0.6667, 0.12], ["C", 0.3333, 0.0, 0.12], ["C", 0.1667, 0.1667, 0.12], ["C", 0.3333, 0.5, 0.12], ["C", 0.5, 0.8333, 0.12], ["C", 0.5, 0.3333, 0.12], ["C", 0.6667, 0.6667, 0.12], ["C", 0.8333, 0.0, 0.12], ["C", 0.6667, 0.1667, 0.12], ["C", 0.8333, 0.5, 0.12], ["C", 0.0, 0.8333, 0.12], ["C", 0.0, 0.3333, 0.12], ["Si", 0.1667, 0.6667, 0.1599], ["Si", 0.3333, 0.0, 0.1599], ["Si", 0.1667, 0.1667, 0.1599], ["Si", 0.3333, 0.5, 0.1599], ["Si", 0.5, 0.8333, 0.1599], ["Si", 0.5, 0.3333, 0.1599], ["Si", 0.6667, 0.6667, 0.1599], ["Si", 0.8333, 0.0, 0.1599], ["Si", 0.6667, 0.1667, 0.1599], ["Si", 0.8333, 0.5, 0.1599], ["Si", 0.0, 0.8333, 0.1599], ["Si", 0.0, 0.3333, 0.1599], ["C", 1.0, 0.5, 0.1731], ["C", 0.1667, 0.8333, 0.1731], ["C", 0.0, 0.0, 0.1731], ["C", 0.1667, 0.3333, 0.1731], ["C", 0.3333, 0.6667, 0.1731], ["C", 0.3333, 0.1667, 0.1731], ["C", 0.5, 0.5, 0.1731], ["C", 0.6667, 0.8333, 0.1731], ["C", 0.5, 1.0, 0.1731], ["C", 0.6667, 0.3333, 0.1731], ["C", 0.8333, 0.6667, 0.1731], ["C", 0.8333, 0.1667, 0.1731], ["Si", 1.0, 0.5, 0.2132], ["Si", 0.1667, 0.8333, 0.2132], ["Si", 0.0, 0.0, 0.2132], ["Si", 0.1667, 0.3333, 0.2132], ["Si", 0.3333, 0.6667, 0.2132], ["Si", 0.3333, 0.1667, 0.2132], ["Si", 0.5, 0.5, 0.2132], ["Si", 0.6667, 0.8333, 0.2132], ["Si", 0.5, 1.0, 0.2132], ["Si", 0.6667, 0.3333, 0.2132], ["Si", 0.8333, 0.6667, 0.2132], ["Si", 0.8333, 0.1667, 0.2132], ["C", 0.1667, 0.6667, 0.2266], ["C", 0.3333, 0.0, 0.2266], ["C", 0.1667, 0.1667, 0.2266], ["C", 0.3333, 0.5, 0.2266], ["C", 0.5, 0.8333, 0.2266], ["C", 0.5, 0.3333, 0.2266], ["C", 0.6667, 0.6667, 0.2266], ["C", 0.8333, 0.0, 0.2266], ["C", 0.6667, 0.1667, 0.2266], ["C", 0.8333, 0.5, 0.2266], ["C", 0.0, 0.8333, 0.2266], ["C", 0.0, 0.3333, 0.2266], ["H", 0.1667, 0.6667, 0.2492], ["H", 0.3333, 0.0, 0.2492], ["H", 0.1667, 0.1667, 0.2492], ["H", 0.3333, 0.5, 0.2492], ["H", 0.5, 0.8333, 0.2492], ["H", 0.5, 0.3333, 0.2492], ["H", 0.6667, 0.6667, 0.2492], ["H", 0.8333, 0.0, 0.2492], ["H", 0.6667, 0.1667, 0.2492], ["H", 0.8333, 0.5, 0.2492], ["H", 0.0, 0.8333, 0.2492], ["H", 0.0, 0.3333, 0.2492], ["O", 0.8564, 0.3891, 0.9221], ["O", 0.0154, 0.5135, 0.6164], ["O", 0.0341, 0.1606, 0.9165], ["O", 0.4213, 0.8461, 0.7436], ["O", 0.3208, 0.0173, 0.6582], ["Si", 0.5044, 0.3665, 0.7952], ["Zn", 0.7393, 0.2256, 0.8822], ["O", 0.3568, 0.169, 0.6142], ["O", 0.6238, 0.265, 0.8615], ["Si", 0.7764, 0.4456, 0.7647], ["O", 0.0234, 0.8647, 0.6592], ["O", 0.9962, 0.0147, 0.9652], ["O", 0.8427, 0.1767, 0.6143], ["Si", 0.0603, 0.7043, 0.8501], ["O", 0.4695, 0.4402, 0.7083], ["O", 0.6497, 0.5626, 0.6682], ["Si", 0.4707, 0.1622, 0.6382], ["O", 0.3383, 0.1974, 0.9649], ["O", 0.1153, 0.9214, 0.7716], ["O", 0.9045, 0.0888, 0.7931], ["O", 0.8355, 0.6575, 0.9652], ["O", 0.413, 0.6007, 0.7551], ["Zn", 0.3403, 0.4003, 0.7404], ["Si", 0.3384, 0.3423, 0.9527], ["O", 0.0111, 0.5068, 0.9653], ["Si", 0.5109, 0.019, 0.7355], ["O", 0.861, 0.7649, 0.7159], ["Si", 0.4919, 0.9853, 0.9315], ["O", 0.12, 0.969, 0.922], ["O", 0.5719, 0.0191, 0.7038], ["O", 0.5872, 0.5398, 0.8014], ["O", 0.6575, 0.8122, 0.9649], ["O", 0.1917, 0.3553, 0.6146], ["Si", 0.1768, 0.0285, 0.8584], ["O", 0.9154, 0.8495, 0.8108], ["O", 0.888, 0.6061, 0.8494], ["O", 0.64, 0.1028, 0.7567], ["O", 0.1114, 0.7623, 0.8171], ["O", 0.6236, 0.1515, 0.9222], ["Si", 0.8143, 0.9171, 0.7963], ["O", 0.5669, 0.6321, 0.9133], ["O", 0.169, 0.8623, 0.6129], ["O", 0.8285, 0.1098, 0.8804], ["O", 0.1353, 0.5085, 0.9144], ["O", 0.1875, 0.0355, 0.8237], ["Zn", 0.7316, 0.7017, 0.94], ["O", 0.335, 0.1415, 0.8708], ["Si", 0.1742, 0.5082, 0.8812], ["Si", 0.4382, 0.7173, 0.7298], ["Si", 0.0467, 0.5616, 0.6494], ["O", 0.8291, 0.6681, 0.6143], ["O", 0.9265, 0.1115, 0.7263], ["Si", 0.157, 0.5057, 0.6996], ["O", 0.194, 0.3374, 0.9657], ["O", 0.6301, 0.3388, 0.7809], ["Zn", 0.8637, 0.8454, 0.6331], ["O", 0.325, 0.6657, 0.9653], ["Si", 0.6893, 0.1321, 0.6821], ["O", 0.1221, 0.8605, 0.8673], ["Si", 0.7458, 0.2666, 0.9452], ["Si", 0.4813, 0.4398, 0.6739], ["Zn", 0.6587, 0.6167, 0.7125], ["Si", 0.0175, 0.5305, 0.9317], ["Zn", 0.9747, 0.1639, 0.642], ["O", 0.4456, 0.28, 0.6631], ["O", 0.3698, 0.3031, 0.7725], ["Si", 0.0875, 0.8924, 0.8054], ["O", 0.3303, 0.9261, 0.9203], ["Zn", 0.2676, 0.103, 0.7567], ["O", 0.3677, 0.4841, 0.66], ["Si", 0.869, 0.4062, 0.7214], ["Zn", 0.9191, 0.7008, 0.6846], ["Zn", 0.9243, 0.7753, 0.755], ["Zn", 0.7183, 0.9309, 0.9016], ["Si", 0.9982, 0.0076, 0.9312], ["O", 0.073, 0.1721, 0.6748], ["O", 0.6845, 0.8453, 0.6157], ["O", 0.0762, 0.3393, 0.871], ["O", 0.7789, 0.8366, 0.7645], ["Zn", 0.4779, 0.7057, 0.9414], ["O", 0.1713, 0.8476, 0.9663], ["O", 0.506, 0.4278, 0.8728], ["O", 0.8179, 0.1885, 0.9636], ["O", 0.6037, 0.1746, 0.6592], ["Zn", 0.8321, 0.1567, 0.7648], ["O", 0.3132, 0.6415, 0.7054], ["Si", 0.1665, 0.8549, 0.9324], ["O", 0.8474, 0.8814, 0.9178], ["O", 0.0001, 0.0236, 0.6145], ["Zn", 0.7307, 0.4954, 0.6386], ["O", 0.1076, 0.4692, 0.6664], ["O", 0.6599, 0.8383, 0.8118], ["O", 0.671, 0.3297, 0.9659], ["O", 0.3494, 0.3632, 0.919], ["O", 0.7671, 0.0568, 0.6658], ["O", 0.152, 0.3683, 0.7163], ["O", 0.5006, 0.9981, 0.9656], ["O", 0.2037, 0.1608, 0.7207], ["Zn", 0.6612, 0.0061, 0.6307], ["O", 0.6344, 0.322, 0.616], ["Si", 0.342, 0.4958, 0.6269], ["O", 0.5939, 0.7642, 0.7152], ["Si", 0.1718, 0.8761, 0.6468], ["O", 0.8081, 0.2781, 0.6991], ["O", 0.5384, 0.8793, 0.9165], ["O", 0.8772, 0.3691, 0.7557], ["O", 0.0589, 0.0787, 0.8661], ["O", 0.1401, 0.6159, 0.8625], ["Si", 0.0055, 0.1753, 0.8829], ["Si", 0.4442, 0.4932, 0.896], ["Si", 0.4838, 0.2785, 0.8582], ["O", 0.0513, 0.6905, 0.922], ["O", 0.0312, 0.5341, 0.7134], ["O", 0.3418, 0.5467, 0.8803], ["O", 0.4834, 0.4983, 0.6125], ["O", 0.4527, 0.283, 0.8246], ["O", 0.8964, 0.5378, 0.6631], ["O", 0.399, 0.0805, 0.7307], ["Si", 0.0757, 0.1892, 0.708], ["O", 0.1689, 0.7279, 0.6568], ["O", 0.8629, 0.6023, 0.7786], ["Zn", 0.7853, 0.914, 0.7254], ["O", 0.4824, 0.4845, 0.9664], ["Zn", 0.7843, 0.6221, 0.8188], ["Zn", 0.5494, 0.6892, 0.7862], ["Zn", 0.335, 0.1287, 0.695], ["O", 0.3371, 0.6391, 0.6154], ["O", 0.4979, 0.0262, 0.6156], ["O", 0.7583, 0.4677, 0.7295]]}, "structure_after_r2scan": {"lattice_angstrom": [[9.228, 5.328, 0.0], [-9.228, 5.328, 0.0], [0.0, 0.0, 47.231]], "sites_fractional": [["Si", 0.0034, 0.5004, 0.5814], ["Si", 0.1674, 0.8362, 0.5792], ["Si", 0.0015, 0.0036, 0.5802], ["Si", 0.1705, 0.3338, 0.5792], ["Si", 0.3352, 0.663, 0.5808], ["Si", 0.3373, 0.1653, 0.5802], ["Si", 0.5008, 0.4983, 0.5779], ["Si", 0.6716, 0.833, 0.5807], ["Si", 0.498, 0.0019, 0.5803], ["Si", 0.6613, 0.3279, 0.5811], ["Si", 0.8333, 0.6643, 0.58], ["Si", 0.837, 0.1679, 0.5802], ["C", 0.169, 0.6673, 0.5681], ["C", 0.3338, 0.9995, 0.5659], ["C", 0.1704, 0.1672, 0.5673], ["C", 0.3345, 0.4999, 0.5655], ["C", 0.5012, 0.8334, 0.5689], ["C", 0.5009, 0.3323, 0.5661], ["C", 0.668, 0.6659, 0.5666], ["C", 0.8345, 0.0007, 0.5664], ["C", 0.6675, 0.1661, 0.5674], ["C", 0.8333, 0.4959, 0.5685], ["C", 0.9991, 0.8336, 0.567], ["C", 0.0035, 0.3351, 0.5674], ["Si", 0.1672, 0.6666, 0.5273], ["Si", 0.3336, 0.0001, 0.5266], ["Si", 0.1675, 0.1667, 0.527], ["Si", 0.3332, 0.4999, 0.5262], ["Si", 0.5002, 0.8335, 0.5276], ["Si", 0.5001, 0.3329, 0.5266], ["Si", 0.6672, 0.667, 0.5268], ["Si", 0.8333, 0.9999, 0.5269], ["Si", 0.6667, 0.1666, 0.5272], ["Si", 0.833, 0.4987, 0.5275], ["Si", 0.9993, 0.8335, 0.527], ["Si", 0.0005, 0.3337, 0.5271], ["C", 0.1667, 0.5, 0.5137], ["C", 0.3333, 0.8333, 0.5137], ["C", 0.1667, 1.0, 0.5137], ["C", 0.3333, 0.3333, 0.5137], ["C", 0.5, 0.6667, 0.5137], ["C", 0.5, 0.1667, 0.5137], ["C", 0.6667, 0.5, 0.5137], ["C", 0.8333, 0.8333, 0.5137], ["C", 0.6667, 1.0, 0.5137], ["C", 0.8333, 0.3333, 0.5137], ["C", 0.0, 0.6667, 0.5137], ["C", 0.0, 0.1667, 0.5137], ["Si", 0.1667, 0.5, 0.4736], ["Si", 0.3333, 0.8333, 0.4736], ["Si", 0.1667, 1.0, 0.4736], ["Si", 0.3333, 0.3333, 0.4736], ["Si", 0.5, 0.6667, 0.4736], ["Si", 0.5, 0.1667, 0.4736], ["Si", 0.6667, 0.5, 0.4736], ["Si", 0.8333, 0.8333, 0.4736], ["Si", 0.6667, 1.0, 0.4736], ["Si", 0.8333, 0.3333, 0.4736], ["Si", 0.0, 0.6667, 0.4736], ["Si", 0.0, 0.1667, 0.4736], ["C", 0.1667, 0.6667, 0.4602], ["C", 0.3333, 0.0, 0.4602], ["C", 0.1667, 0.1667, 0.4602], ["C", 0.3333, 0.5, 0.4602], ["C", 0.5, 0.8333, 0.4602], ["C", 0.5, 0.3333, 0.4602], ["C", 0.6667, 0.6667, 0.4602], ["C", 0.8333, 0.0, 0.4602], ["C", 0.6667, 0.1667, 0.4602], ["C", 0.8333, 0.5, 0.4602], ["C", 0.0, 0.8333, 0.4602], ["C", 0.0, 0.3333, 0.4602], ["Si", 0.1667, 0.6667, 0.4203], ["Si", 0.3333, 0.0, 0.4203], ["Si", 0.1667, 0.1667, 0.4203], ["Si", 0.3333, 0.5, 0.4203], ["Si", 0.5, 0.8333, 0.4203], ["Si", 0.5, 0.3333, 0.4203], ["Si", 0.6667, 0.6667, 0.4203], ["Si", 0.8333, 0.0, 0.4203], ["Si", 0.6667, 0.1667, 0.4203], ["Si", 0.8333, 0.5, 0.4203], ["Si", 0.0, 0.8333, 0.4203], ["Si", 0.0, 0.3333, 0.4203], ["C", 1.0, 0.5, 0.4071], ["C", 0.1667, 0.8333, 0.4071], ["C", 0.0, 0.0, 0.4071], ["C", 0.1667, 0.3333, 0.4071], ["C", 0.3333, 0.6667, 0.4071], ["C", 0.3333, 0.1667, 0.4071], ["C", 0.5, 0.5, 0.4071], ["C", 0.6667, 0.8333, 0.4071], ["C", 0.5, 1.0, 0.4071], ["C", 0.6667, 0.3333, 0.4071], ["C", 0.8333, 0.6667, 0.4071], ["C", 0.8333, 0.1667, 0.4071], ["Si", 1.0, 0.5, 0.367], ["Si", 0.1667, 0.8333, 0.367], ["Si", 0.0, 0.0, 0.367], ["Si", 0.1667, 0.3333, 0.367], ["Si", 0.3333, 0.6667, 0.367], ["Si", 0.3333, 0.1667, 0.367], ["Si", 0.5, 0.5, 0.367], ["Si", 0.6667, 0.8333, 0.367], ["Si", 0.5, 1.0, 0.367], ["Si", 0.6667, 0.3333, 0.367], ["Si", 0.8333, 0.6667, 0.367], ["Si", 0.8333, 0.1667, 0.367], ["C", 0.1667, 0.6667, 0.3536], ["C", 0.3333, 0.0, 0.3536], ["C", 0.1667, 0.1667, 0.3536], ["C", 0.3333, 0.5, 0.3536], ["C", 0.5, 0.8333, 0.3536], ["C", 0.5, 0.3333, 0.3536], ["C", 0.6667, 0.6667, 0.3536], ["C", 0.8333, 0.0, 0.3536], ["C", 0.6667, 0.1667, 0.3536], ["C", 0.8333, 0.5, 0.3536], ["C", 0.0, 0.8333, 0.3536], ["C", 0.0, 0.3333, 0.3536], ["H", 0.1667, 0.6667, 0.331], ["H", 0.3333, 0.0, 0.331], ["H", 0.1667, 0.1667, 0.331], ["H", 0.3333, 0.5, 0.331], ["H", 0.5, 0.8333, 0.331], ["H", 0.5, 0.3333, 0.331], ["H", 0.6667, 0.6667, 0.331], ["H", 0.8333, 0.0, 0.331], ["H", 0.6667, 0.1667, 0.331], ["H", 0.8333, 0.5, 0.331], ["H", 0.0, 0.8333, 0.331], ["H", 0.0, 0.3333, 0.331], ["Si", 0.0015, 0.5025, 0.0004], ["Si", 0.1641, 0.8346, 0.0006], ["Si", 0.9964, 0.0003, 0.9998], ["Si", 0.1678, 0.3336, 0.0005], ["Si", 0.3296, 0.6661, 0.9995], ["Si", 0.3321, 0.1684, 0.0002], ["Si", 0.4976, 0.4995, 0.0015], ["Si", 0.6619, 0.8278, 0.999], ["Si", 0.4975, 0.9967, 0.0006], ["Si", 0.6656, 0.333, 0.001], ["Si", 0.8315, 0.6637, 0.9992], ["Si", 0.8289, 0.1686, 0.9991], ["C", 0.1652, 0.6684, 0.0135], ["C", 0.3327, 0.0015, 0.0128], ["C", 0.1642, 0.165, 0.0135], ["C", 0.3316, 0.5006, 0.014], ["C", 0.4981, 0.8317, 0.0132], ["C", 0.4996, 0.3331, 0.0137], ["C", 0.6655, 0.6646, 0.0133], ["C", 0.829, 0.0003, 0.0118], ["C", 0.6635, 0.1652, 0.0135], ["C", 0.8333, 0.4987, 0.0133], ["C", 0.997, 0.8337, 0.0129], ["C", 0.9993, 0.3328, 0.0122], ["Si", 0.1664, 0.667, 0.0533], ["Si", 0.3333, 0.0006, 0.0532], ["Si", 0.1662, 0.1661, 0.0533], ["Si", 0.3331, 0.5005, 0.0535], ["Si", 0.4998, 0.8328, 0.053], ["Si", 0.5001, 0.3332, 0.0535], ["Si", 0.6664, 0.6662, 0.0531], ["Si", 0.8321, 0.0001, 0.0526], ["Si", 0.6662, 0.166, 0.0534], ["Si", 0.8335, 0.5, 0.0532], ["Si", 0.9992, 0.8333, 0.053], ["Si", 0.9999, 0.333, 0.0529], ["C", 0.1667, 0.5, 0.0665], ["C", 0.3333, 0.8333, 0.0665], ["C", 0.1667, 1.0, 0.0665], ["C", 0.3333, 0.3333, 0.0665], ["C", 0.5, 0.6667, 0.0665], ["C", 0.5, 0.1667, 0.0665], ["C", 0.6667, 0.5, 0.0665], ["C", 0.8333, 0.8333, 0.0665], ["C", 0.6667, 1.0, 0.0665], ["C", 0.8333, 0.3333, 0.0665], ["C", 0.0, 0.6667, 0.0665], ["C", 0.0, 0.1667, 0.0665], ["Si", 0.1667, 0.5, 0.1066], ["Si", 0.3333, 0.8333, 0.1066], ["Si", 0.1667, 1.0, 0.1066], ["Si", 0.3333, 0.3333, 0.1066], ["Si", 0.5, 0.6667, 0.1066], ["Si", 0.5, 0.1667, 0.1066], ["Si", 0.6667, 0.5, 0.1066], ["Si", 0.8333, 0.8333, 0.1066], ["Si", 0.6667, 1.0, 0.1066], ["Si", 0.8333, 0.3333, 0.1066], ["Si", 0.0, 0.6667, 0.1066], ["Si", 0.0, 0.1667, 0.1066], ["C", 0.1667, 0.6667, 0.12], ["C", 0.3333, 0.0, 0.12], ["C", 0.1667, 0.1667, 0.12], ["C", 0.3333, 0.5, 0.12], ["C", 0.5, 0.8333, 0.12], ["C", 0.5, 0.3333, 0.12], ["C", 0.6667, 0.6667, 0.12], ["C", 0.8333, 0.0, 0.12], ["C", 0.6667, 0.1667, 0.12], ["C", 0.8333, 0.5, 0.12], ["C", 0.0, 0.8333, 0.12], ["C", 0.0, 0.3333, 0.12], ["Si", 0.1667, 0.6667, 0.1599], ["Si", 0.3333, 0.0, 0.1599], ["Si", 0.1667, 0.1667, 0.1599], ["Si", 0.3333, 0.5, 0.1599], ["Si", 0.5, 0.8333, 0.1599], ["Si", 0.5, 0.3333, 0.1599], ["Si", 0.6667, 0.6667, 0.1599], ["Si", 0.8333, 0.0, 0.1599], ["Si", 0.6667, 0.1667, 0.1599], ["Si", 0.8333, 0.5, 0.1599], ["Si", 0.0, 0.8333, 0.1599], ["Si", 0.0, 0.3333, 0.1599], ["C", 1.0, 0.5, 0.1731], ["C", 0.1667, 0.8333, 0.1731], ["C", 0.0, 0.0, 0.1731], ["C", 0.1667, 0.3333, 0.1731], ["C", 0.3333, 0.6667, 0.1731], ["C", 0.3333, 0.1667, 0.1731], ["C", 0.5, 0.5, 0.1731], ["C", 0.6667, 0.8333, 0.1731], ["C", 0.5, 1.0, 0.1731], ["C", 0.6667, 0.3333, 0.1731], ["C", 0.8333, 0.6667, 0.1731], ["C", 0.8333, 0.1667, 0.1731], ["Si", 1.0, 0.5, 0.2132], ["Si", 0.1667, 0.8333, 0.2132], ["Si", 0.0, 0.0, 0.2132], ["Si", 0.1667, 0.3333, 0.2132], ["Si", 0.3333, 0.6667, 0.2132], ["Si", 0.3333, 0.1667, 0.2132], ["Si", 0.5, 0.5, 0.2132], ["Si", 0.6667, 0.8333, 0.2132], ["Si", 0.5, 1.0, 0.2132], ["Si", 0.6667, 0.3333, 0.2132], ["Si", 0.8333, 0.6667, 0.2132], ["Si", 0.8333, 0.1667, 0.2132], ["C", 0.1667, 0.6667, 0.2266], ["C", 0.3333, 0.0, 0.2266], ["C", 0.1667, 0.1667, 0.2266], ["C", 0.3333, 0.5, 0.2266], ["C", 0.5, 0.8333, 0.2266], ["C", 0.5, 0.3333, 0.2266], ["C", 0.6667, 0.6667, 0.2266], ["C", 0.8333, 0.0, 0.2266], ["C", 0.6667, 0.1667, 0.2266], ["C", 0.8333, 0.5, 0.2266], ["C", 0.0, 0.8333, 0.2266], ["C", 0.0, 0.3333, 0.2266], ["H", 0.1667, 0.6667, 0.2492], ["H", 0.3333, 0.0, 0.2492], ["H", 0.1667, 0.1667, 0.2492], ["H", 0.3333, 0.5, 0.2492], ["H", 0.5, 0.8333, 0.2492], ["H", 0.5, 0.3333, 0.2492], ["H", 0.6667, 0.6667, 0.2492], ["H", 0.8333, 0.0, 0.2492], ["H", 0.6667, 0.1667, 0.2492], ["H", 0.8333, 0.5, 0.2492], ["H", 0.0, 0.8333, 0.2492], ["H", 0.0, 0.3333, 0.2492], ["O", 0.8539, 0.3859, 0.9226], ["O", 0.0136, 0.5037, 0.6163], ["O", 0.0199, 0.148, 0.9166], ["O", 0.4178, 0.8195, 0.7429], ["O", 0.3208, 0.0018, 0.6579], ["Si", 0.497, 0.3395, 0.795], ["Zn", 0.7224, 0.2027, 0.8824], ["O", 0.356, 0.1592, 0.6142], ["O", 0.6075, 0.2467, 0.8628], ["Si", 0.7704, 0.4168, 0.7659], ["O", 0.0237, 0.852, 0.6594], ["O", 0.9912, 0.0086, 0.9653], ["O", 0.843, 0.1702, 0.6146], ["Si", 0.0477, 0.6882, 0.8512], ["O", 0.463, 0.4172, 0.708], ["O", 0.644, 0.5453, 0.6683], ["Si", 0.4717, 0.1505, 0.6375], ["O", 0.3351, 0.1936, 0.9652], ["O", 0.1061, 0.898, 0.7722], ["O", 0.8915, 0.061, 0.7928], ["O", 0.8315, 0.6533, 0.9654], ["O", 0.4024, 0.5716, 0.7546], ["Zn", 0.3324, 0.3713, 0.7399], ["Si", 0.3338, 0.3371, 0.953], ["O", 0.0078, 0.5032, 0.9658], ["Si", 0.5029, 0.9909, 0.7341], ["O", 0.8586, 0.7372, 0.7164], ["Si", 0.4883, 0.9805, 0.9321], ["O", 0.1119, 0.9611, 0.9219], ["O", 0.5643, 0.9928, 0.7024], ["O", 0.5806, 0.5141, 0.8], ["O", 0.6513, 0.8059, 0.9649], ["O", 0.1904, 0.3484, 0.6146], ["Si", 0.1608, 0.013, 0.8588], ["O", 0.9025, 0.8242, 0.8109], ["O", 0.8754, 0.5878, 0.8502], ["O", 0.6313, 0.0783, 0.7553], ["O", 0.1014, 0.7448, 0.8183], ["O", 0.6213, 0.1461, 0.9227], ["Si", 0.8012, 0.8885, 0.7954], ["O", 0.5573, 0.6237, 0.9128], ["O", 0.169, 0.8492, 0.6131], ["O", 0.8129, 0.0897, 0.8801], ["O", 0.1314, 0.4989, 0.9154], ["O", 0.172, 0.0176, 0.8241], ["Zn", 0.7201, 0.6898, 0.9409], ["O", 0.3184, 0.1273, 0.8711], ["Si", 0.1624, 0.4935, 0.882], ["Si", 0.4324, 0.6891, 0.7291], ["Si", 0.0425, 0.5459, 0.6494], ["O", 0.8285, 0.6598, 0.6146], ["O", 0.9218, 0.0822, 0.7254], ["Si", 0.1485, 0.4799, 0.6995], ["O", 0.1906, 0.3338, 0.9659], ["O", 0.6259, 0.3107, 0.7827], ["Zn", 0.8643, 0.8379, 0.6328], ["O", 0.3191, 0.6634, 0.9655], ["Si", 0.6841, 0.1108, 0.6816], ["O", 0.106, 0.8453, 0.8678], ["Si", 0.7435, 0.2634, 0.9455], ["Si", 0.4757, 0.4222, 0.6735], ["Zn", 0.6572, 0.5886, 0.7124], ["Si", 0.0149, 0.5251, 0.9323], ["Zn", 0.9819, 0.1586, 0.6405], ["O", 0.4422, 0.2633, 0.6629], ["O", 0.3664, 0.2744, 0.7717], ["Si", 0.0765, 0.8728, 0.8059], ["O", 0.3277, 0.9268, 0.9208], ["Zn", 0.2591, 0.0735, 0.7557], ["O", 0.363, 0.4686, 0.66], ["Si", 0.8624, 0.38, 0.7221], ["Zn", 0.9247, 0.688, 0.6843], ["Zn", 0.9179, 0.7469, 0.7555], ["Zn", 0.7048, 0.908, 0.9012], ["Si", 0.9884, 0.9968, 0.9315], ["O", 0.0706, 0.1513, 0.6738], ["O", 0.684, 0.8362, 0.6155], ["O", 0.0592, 0.3252, 0.8719], ["O", 0.7737, 0.81, 0.7639], ["Zn", 0.4704, 0.6984, 0.942], ["O", 0.1678, 0.8451, 0.9665], ["O", 0.4938, 0.4138, 0.8726], ["O", 0.8158, 0.1865, 0.9639], ["O", 0.6025, 0.1616, 0.6596], ["Zn", 0.819, 0.1288, 0.765], ["O", 0.3057, 0.6144, 0.7052], ["Si", 0.1632, 0.8512, 0.9327], ["O", 0.8382, 0.8685, 0.9184], ["O", 0.0019, 0.0154, 0.6146], ["Zn", 0.7296, 0.4859, 0.6383], ["O", 0.0997, 0.4494, 0.6662], ["O", 0.6451, 0.8105, 0.8103], ["O", 0.6672, 0.3256, 0.9659], ["O", 0.3426, 0.3547, 0.9192], ["O", 0.7644, 0.0389, 0.6654], ["O", 0.1425, 0.3415, 0.7158], ["O", 0.4984, 0.9938, 0.9659], ["O", 0.1993, 0.1376, 0.7201], ["Zn", 0.6621, 0.9957, 0.63], ["O", 0.6332, 0.3119, 0.6162], ["Si", 0.3413, 0.4886, 0.6269], ["O", 0.5885, 0.7351, 0.7151], ["Si", 0.171, 0.8617, 0.6468], ["O", 0.8015, 0.2527, 0.6999], ["O", 0.5309, 0.8719, 0.9169], ["O", 0.8716, 0.3418, 0.7566], ["O", 0.0438, 0.0645, 0.8661], ["O", 0.1285, 0.6021, 0.8636], ["Si", 0.9898, 0.1601, 0.8831], ["Si", 0.4348, 0.4823, 0.8958], ["Si", 0.4691, 0.262, 0.8587], ["O", 0.0522, 0.6856, 0.9222], ["O", 0.0242, 0.5079, 0.7143], ["O", 0.3291, 0.5305, 0.8798], ["O", 0.4826, 0.4918, 0.6126], ["O", 0.4406, 0.2625, 0.8249], ["O", 0.8923, 0.5209, 0.6633], ["O", 0.3884, 0.0493, 0.7297], ["Si", 0.0699, 0.1638, 0.707], ["O", 0.1645, 0.7119, 0.6575], ["O", 0.8575, 0.5743, 0.7796], ["Zn", 0.7811, 0.8856, 0.7246], ["O", 0.478, 0.4808, 0.9663], ["Zn", 0.7752, 0.5963, 0.8184], ["Zn", 0.5324, 0.6579, 0.786], ["Zn", 0.3329, 0.1086, 0.6942], ["O", 0.3366, 0.6326, 0.6158], ["O", 0.4984, 0.0185, 0.6156], ["O", 0.7499, 0.4388, 0.7309]]}, "definitions": "The barrier for holes is the channel's valence edge less the insulator's, and that for electrons is the insulator's conduction edge less the channel's. By our own rule, the glass's valence edge passes over one filled level for every 20 anions, which in oxides usually puts it 0.2 to 0.7 eV under the highest, and with nitrogen can put it further. Its conduction edge passes over up to as many empty levels that are spread over fewer than ten atoms.", "run_times": ["r²SCAN and HSE06 on the channel's crystal (8 atoms): 8 s on 16 vCPUs (Intel Xeon).", "melt, quench and vibrations of the glass with PET-MAD, 6 runs (122 atoms): 2,697 to 2,878 s each on 4 vCPUs (AMD EPYC).", "r²SCAN relaxation of the glass in the DFT code, 6 runs (122 atoms): 126 to 571 s each on 16 vCPUs (AMD EPYC).", "levels of the glass in the DFT code, once with HSE06 and twice with dielectric-dependent PBE0, 6 runs (122 atoms): 327 to 567 s each on 16 vCPUs (AMD EPYC, Intel Xeon).", "melt and quench of the insulator on the channel with PET-MAD, 10 runs (297 atoms): 1,307 to 3,585 s each on 16 vCPUs (AMD EPYC).", "r²SCAN relaxation of the stack in the DFT code, 10 runs (393 atoms): 208 to 593 s each on 16 vCPUs (Intel Xeon)."]}